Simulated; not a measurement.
{"formula": "CuAl(SO4)2Cl·14H2O", "space_group": "P-1", "property": "Bader charges", "method": {"name": "r²SCAN+U+rVV10 (U = 3 eV on Cu), with Bader's analysis of the density", "program": "our DFT code", "known_error": "In our tests on over 100 crystals, our DFT code's and VASP's mean charges of an element differed by 0.01 e in the median, and by about 0.3 e at most, in perchlorates, where our DFT code's match a calculation with all the electrons."}, "notes": ["Sites are numbered by element in the order of the structure's list, and are given only where an element's atoms differ by 0.05 e or more.", "A Bader charge is not an oxidation state: in a salt it's usually smaller, and in an alloy it also counts how the atoms share the space.", "Our own script averages the atoms' charges, and gives any maximum of the density on a bond between two like atoms of a non-metal or metalloid to those atoms.", "The remaining notes are on the crystal's structure and ground state.", "In our tests on ten oxides and oxychlorides of divalent Cu, the gap in r²SCAN with a U missed measured ones by 0.4 eV on average, and was from 1.0 too narrow to 0.4 too wide.", "r²SCAN+U+rVV10 can choose the wrong magnetic order, or give one to a crystal that really has none."], "caution": "The crystal's structure or ground state is in some doubt; see the notes after the results.", "values": {"mean_charges_e": {"Cu": 1.38, "Al": 2.62, "H": 0.65, "S": 4.08, "Cl": -0.74, "O": -1.35}, "charges_of_unlike_sites_e": {"O1": -1.42, "O2": -1.42, "O3": -1.24, "O4": -1.42, "O5": -1.25, "O6": -1.37, "O7": -1.42, "O8": -1.26, "O9": -1.39, "O10": -1.38, "O11": -1.26}, "mean_basin_volumes_Å3": {"Cu": 9.2, "Al": 3.1, "H": 1.6, "S": 3.6, "Cl": 32.2, "O": 17.4}}, "structure": {"cell": {"a": 6.181, "b": 6.256, "c": 13.044, "alpha": 82.85, "beta": 87.73, "gamma": 85.51}, "sites": [["Cu", "1a", 0, 0, 0], ["Al", "1f", 0.5, 0, 0.5], ["H", "2i", 0.004, 0.3882, 0.9016], ["H", "2i", 0.0386, 0.791, 0.8135], ["H", "2i", 0.0817, 1.0369, 0.7829], ["H", "2i", 0.126, 0.1928, 0.4699], ["H", "2i", 0.2101, 0.3518, 0.9723], ["H", "2i", 0.1718, 0.1911, 0.5901], ["H", "2i", 0.2738, 0.7019, 0.5937], ["H", "2i", 0.3561, 0.9944, 0.1061], ["H", "2i", 0.3509, 0.7861, 0.3666], ["H", "2i", 0.3638, 0.7855, 0.0432], ["H", "2i", 0.3821, 0.2768, 0.1809], ["H", "2i", 0.3882, 0.8593, 0.8216], ["H", "2i", 0.421, 0.0147, 0.3067], ["H", "2i", 0.4686, 0.3761, 0.3982], ["S", "2i", 0.0706, 0.5118, 0.3062], ["Cl", "1e", 0.5, 0.5, 0], ["O", "2i", 0.0206, 0.6654, 0.6228], ["O", "2i", 0.0759, 0.2896, 0.6968], ["O", "2i", 0.0694, 0.2984, 0.9615], ["O", "2i", 0.098, 0.4441, 0.201], ["O", "2i", 0.1182, 0.9093, 0.8321], ["O", "2i", 0.2167, 0.1228, 0.5273], ["O", "2i", 0.2864, 0.5513, 0.3434], ["O", "2i", 0.2893, 0.9264, 0.052], ["O", "2i", 0.4, 0.9293, 0.3761], ["O", "2i", 0.4229, 0.7324, 0.5681], ["O", "2i", 0.4539, 0.1323, 0.1943]], "relaxed_in": "r²SCAN+U+rVV10 (U = 3 eV on Cu)", "starting_structure": "a measured one from the Crystallography Open Database"}, "ground_state": {"method": "r²SCAN+U+rVV10", "program": "our DFT code", "energy_above_hull_meV_per_atom": 1, "magnetic_order": "ferromagnetic", "kind_of_order_is_decided_in_this_method": false}, "notes_on_the_results": {"notes": ["The basins leave out 4% of the cell, where the density is under 0.001 electrons per bohr³.", "The remaining notes are on the crystal's structure and ground state.", "The magnetic order is undecided, since the lowest states are too close to rank with confidence.", "The gap depends on the order: in r²SCAN+U+rVV10 and on the same k-points, another state, with opposed spins and no net moment, has a gap that is 0.06 eV wider."]}, "run_times": {"this_property": ["Our DFT code, r²SCAN+U+rVV10 single point with Bader charges (55 atoms, 96 k-points, spin-polarised): 2.2 min on 16 vCPUs (AMD EPYC)."]}}